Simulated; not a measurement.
{"material": "amorphous SiO₂/largely crystalline HfO₂ with an oxide layer of 75% Nb and 25% B", "family": "dipole layers between amorphous silica and largely crystalline hafnia", "design": {"dopant": "Nb", "codopant": "B", "share": 25}, "added_cations_1e14_per_cm2": {"B": 1.81, "Nb": 5.44}, "method": "Learned potentials made this structure. NEP89 quenched the two films, and PET-MAD relaxed them, and then, with every mass set to 25 u, melted the middle of the stack at 5000 K, held it at 3200 K for 4.5 ps, cooled it to 1400 K in 9 ps and then to 100 K, and relaxed it. r²SCAN at 500 eV (PAW, Γ point, dipole correction) then relaxed it for up to 12 steps, towards 0.12 eV/Å. Atoms tagged 0 stayed where the potentials put them, and those tagged 2 moved as one body. The undoped stacks' and crystalline oxides' values were calculated beforehand in the DFT code, with the same PAW files. A threshold shift is the vacuum step of a blank, which is the same stack with a layer of HfO₂, less this stack's.", "check_against_measurements": "This method missed its check: for six elements, differences between mean shifts were 0.32 V off, where 0.25 was allowed and predicting no change gives 0.44. That supports a large change's direction, and not its size. The other quantities are unchecked. No measured shift was compared for B. No measured shift was compared for Nb.", "limits": "There is no silicon channel, gate metal or fixed charge, and the layer was put at the interface by hand. The potentials have no explicit long-range electrostatics. PET-MAD's energies favour large dipoles more than r²SCAN's do, so it probably exaggerates differences between layers. The slab's free faces can set its gap. The melt's height is fixed by an assumed volume for each oxide, which the added thickness mostly repeats.", "note": "This is one small glass. Its step scatters from glass to glass by 0.6 to 1.2 V, depending on the layer, so only the mean of many is a prediction. A state's shares are as the DFT code divides it among the atoms, and another division would give other shares.", "zero_of_the_shifts": "The blank only adds HfO₂ to HfO₂, which should shift nothing, yet its vacuum step lies 0.26 ± 0.05 V from that of the stack with no layer, for an unknown cause. So the zero of these shifts is unsure by about that much, and those from the blank were mostly more negative than the measured ones. This layer's mean shift is negative from the blank and positive from the stack with no layer, so the calculation doesn't show which way it moves a threshold.", "threshold_shift_of_all_cells_V": {"mean": -0.247, "standard_error": 0.063, "cells": 122, "mean_from_the_stack_with_no_layer": 0.011}, "r2SCAN": {"vacuum_step_hafnia_less_silica_eV": -2.42, "slab_gap_eV": 3.12, "highest_filled_state_shares": {"Si": 0.03, "O": 0.96, "Hf": 0.0, "Nb": 0.01, "B": 0.0}, "lowest_empty_state_shares": {"Si": 0.0, "O": 0.32, "Hf": 0.06, "Nb": 0.62, "B": 0.0}, "threshold_shift_V": 0.637, "largest_force_left_eV_per_angstrom": 0.064, "dopants": {"B": {"effective_coordination_number": 3.42, "oxygen_bond_angstrom": 1.427, "share_of_its_oxygens_on_Si": 0.33, "share_of_its_oxygens_on_Hf": 0.5}, "Nb": {"effective_coordination_number": 4.73, "oxygen_bond_angstrom": 1.924, "share_of_its_oxygens_on_Si": 0.31, "share_of_its_oxygens_on_Hf": 0.54}}, "Si_O_Si_bridges": 40, "oxygens_on_one_Si": 16, "O_O_bonds": 0}, "structure_from_the_learned_potentials": {"cell_angstrom": [10.5, 10.5, 30.0], "elements": "Si Si Si O O Si O Si O O O O O Si O Si O Si O O O Si O O Si O O O O O Si Si Si O Si Si O Si O O O O Si O Si O O O O O Si Si O O O Si Si O O O Si O O Si O O O O O O O O O O Hf O Hf Hf Hf O O Hf O O O O O O Hf Hf O Hf Hf O O Hf Hf O O Hf Hf Hf O O O Hf O Hf O Hf Hf O O O O O Hf O O Hf O O O O O O O O O O Hf O O O O O Hf O O Hf O O O Hf O O O O O O Nb O Nb O O B O O O O Nb Nb Nb B Nb O O O O O", "tags": "01111111100001010101110111110010001100111110011111000000000100001001011121112222112112211221212212122121211122121112112211112121121122212122222111111111111111111111111111", "positions_angstrom": [[6.223, 4.49, 6.773], [5.912, 4.326, 9.858], [8.349, 2.771, 10.885], [9.404, 2.792, 15.478], [7.11, 3.935, 14.797], [1.255, 5.618, 10.993], [1.047, 4.89, 9.554], [4.158, 7.58, 13.295], [8.421, 4.625, 17.271], [4.187, 0.811, 6.122], [7.568, 8.087, 6.224], [6.368, 3.982, 8.301], [7.666, 4.291, 6.025], [5.168, 9.602, 11.351], [9.73, 7.758, 7.705], [0.334, 9.629, 15.795], [4.166, 2.169, 8.317], [7.937, 9.742, 20.038], [9.373, 4.705, 7.96], [7.95, 8.344, 13.459], [1.364, 9.755, 14.541], [1.3, 8.75, 13.267], [4.89, 8.663, 6.578], [0.485, 3.793, 13.834], [8.004, 8.994, 14.94], [5.508, 5.858, 9.772], [7.396, 7.154, 11.063], [6.749, 9.886, 11.04], [3.679, 10.112, 8.416], [10.27, 10.38, 7.433], [7.383, 10.492, 9.652], [9.988, 9.17, 8.447], [6.169, 7.696, 7.033], [6.127, 0.39, 8.598], [6.096, 7.296, 10.102], [4.007, 4.762, 12.126], [9.416, 6.224, 5.676], [9.2, 7.764, 6.17], [9.723, 3.257, 10.25], [2.415, 4.839, 11.846], [4.848, 8.253, 10.527], [9.893, 8.143, 10.83], [0.979, 8.468, 10.576], [8.571, 9.499, 9.124], [10.389, 3.931, 8.972], [4.574, 6.3, 12.362], [8.008, 1.397, 10.149], [7.211, 3.882, 10.696], [1.836, 7.106, 10.658], [10.459, 7.87, 13.368], [9.216, 4.729, 6.329], [3.746, 9.859, 6.796], [6.428, 7.874, 8.657], [5.076, 3.48, 6.168], [2.205, 9.547, 6.255], [0.645, 10.102, 6.1], [0.906, 2.618, 6.43], [0.977, 9.071, 9.067], [0.717, 1.18, 5.628], [4.693, 3.884, 10.906], [3.995, 2.358, 6.696], [5.842, 6.102, 6.735], [2.51, 2.918, 6.304], [4.596, 0.791, 9.079], [4.461, 0.468, 10.703], [0.59, 2.769, 8.05], [10.373, 3.712, 5.753], [1.411, 9.47, 11.795], [10.183, 8.895, 5.404], [4.816, 9.047, 12.87], [7.998, 7.791, 16.05], [2.557, 7.741, 13.324], [9.732, 4.655, 22.773], [2.706, 7.532, 16.499], [6.126, 0.72, 16.638], [9.354, 9.439, 19.29], [0.983, 0.52, 23.066], [6.232, 8.428, 24.163], [2.728, 3.182, 24.165], [6.232, 9.902, 22.774], [8.051, 3.263, 20.715], [9.804, 7.577, 20.535], [6.232, 1.93, 22.581], [0.93, 0.896, 20.863], [7.93, 6.056, 20.997], [4.48, 1.885, 24.538], [0.982, 1.89, 24.538], [4.566, 0.778, 20.927], [6.252, 2.247, 20.448], [9.732, 3.184, 24.166], [2.733, 9.905, 22.78], [7.918, 4.896, 19.346], [6.229, 3.18, 24.165], [9.842, 4.026, 19.122], [0.982, 7.138, 24.539], [9.735, 8.433, 24.167], [0.793, 10.198, 19.037], [2.732, 1.932, 22.58], [2.913, 5.95, 18.977], [4.482, 0.518, 23.065], [4.48, 5.767, 23.059], [2.857, 2.133, 20.442], [6.235, 7.178, 22.576], [0.985, 8.732, 20.731], [7.978, 1.885, 24.537], [4.616, 4.761, 19.093], [5.753, 1.152, 18.749], [9.973, 2.465, 20.546], [7.983, 7.135, 24.532], [0.981, 5.772, 23.063], [6.149, 7.428, 20.496], [0.978, 4.332, 24.592], [4.851, 4.675, 16.826], [6.552, 9.265, 19.323], [4.536, 6.086, 20.916], [4.48, 4.326, 24.587], [9.28, 6.596, 16.853], [1.255, 3.431, 20.637], [9.738, 1.934, 22.582], [2.733, 8.431, 24.165], [10.332, 5.729, 11.742], [9.84, 5.5, 15.222], [6.236, 6.195, 18.959], [4.703, 9.898, 17.299], [7.98, 4.328, 24.588], [4.541, 3.354, 20.696], [9.734, 9.905, 22.779], [4.281, 8.527, 20.123], [10.082, 1.556, 18.744], [6.231, 4.652, 22.773], [2.531, 7.383, 20.355], [2.983, 3.395, 18.765], [4.483, 7.133, 24.532], [2.731, 7.182, 22.579], [9.742, 7.184, 22.579], [0.874, 6.103, 20.704], [7.981, 5.767, 23.061], [9.098, 6.706, 18.846], [2.729, 4.654, 22.777], [7.982, 0.517, 23.066], [4.484, 9.575, 24.59], [7.98, 9.577, 24.591], [0.984, 9.58, 24.595], [1.366, 4.616, 18.872], [0.768, 0.005, 17.05], [1.577, 8.192, 18.49], [7.992, 8.526, 21.117], [2.576, 5.544, 15.203], [6.8, 10.022, 15.277], [0.308, 8.066, 16.414], [8.974, 7.193, 12.224], [8.595, 2.692, 12.508], [0.968, 4.592, 15.416], [7.802, 1.701, 17.271], [5.117, 2.087, 15.665], [3.228, 6.757, 15.541], [2.778, 0.475, 19.102], [4.395, 7.095, 14.858], [0.879, 6.078, 17.355], [7.88, 0.682, 20.78], [4.543, 10.169, 19.095], [9.266, 2.815, 17.3], [8.902, 3.964, 13.858], [1.475, 7.475, 17.224], [5.313, 3.883, 15.239], [8.3, 5.51, 13.12], [4.353, 4.048, 13.58], [6.348, 3.662, 18.961], [0.875, 3.548, 17.013], [9.345, 9.89, 15.236]]}, "structure_after_r2SCAN": {"cell_angstrom": [10.5, 10.5, 30.0], "elements": "Si Si Si O O Si O Si O O O O O Si O Si O Si O O O Si O O Si O O O O O Si Si Si O Si Si O Si O O O O Si O Si O O O O O Si Si O O O Si Si O O O Si O O Si O O O O O O O O O O Hf O Hf Hf Hf O O Hf O O O O O O Hf Hf O Hf Hf O O Hf Hf O O Hf Hf Hf O O O Hf O Hf O Hf Hf O O O O O Hf O O Hf O O O O O O O O O O Hf O O O O O Hf O O Hf O O O Hf O O O O O O Nb O Nb O O B O O O O Nb Nb Nb B Nb O O O O O", "tags": "01111111100001010101110111110010001100111110011111000000000100001001011121112222112112211221212212122121211122121112112211112121121122212122222111111111111111111111111111", "positions_angstrom": [[6.223, 4.49, 6.773], [5.916, 4.318, 9.846], [8.35, 2.756, 10.862], [9.35, 2.641, 15.404], [7.095, 3.899, 14.765], [1.287, 5.604, 10.959], [1.071, 4.875, 9.528], [4.182, 7.55, 13.272], [8.401, 4.51, 17.193], [4.187, 0.811, 6.122], [7.568, 8.087, 6.224], [6.368, 3.982, 8.301], [7.666, 4.291, 6.025], [5.176, 9.588, 11.34], [9.73, 7.758, 7.705], [0.327, 9.533, 15.737], [4.166, 2.169, 8.317], [7.89, 9.628, 19.946], [9.373, 4.705, 7.96], [7.958, 8.273, 13.419], [1.37, 9.697, 14.504], [1.315, 8.692, 13.232], [4.89, 8.663, 6.578], [0.497, 3.694, 13.815], [8.003, 8.913, 14.899], [5.495, 5.846, 9.774], [7.407, 7.116, 11.034], [6.753, 9.874, 11.03], [3.679, 10.112, 8.416], [10.27, 10.38, 7.433], [7.382, 10.487, 9.642], [9.988, 9.17, 8.447], [6.169, 7.696, 7.033], [6.127, 0.39, 8.598], [6.098, 7.279, 10.09], [4.025, 4.738, 12.092], [9.416, 6.224, 5.676], [9.2, 7.764, 6.17], [9.724, 3.276, 10.258], [2.436, 4.834, 11.826], [4.853, 8.235, 10.526], [9.909, 8.113, 10.803], [0.995, 8.441, 10.551], [8.571, 9.499, 9.124], [10.389, 3.931, 8.972], [4.609, 6.263, 12.355], [8.021, 1.387, 10.127], [7.21, 3.866, 10.691], [1.863, 7.09, 10.614], [10.472, 7.818, 13.346], [9.216, 4.729, 6.329], [3.746, 9.859, 6.796], [6.428, 7.874, 8.657], [5.076, 3.48, 6.168], [2.205, 9.547, 6.255], [0.645, 10.102, 6.1], [0.906, 2.618, 6.43], [0.977, 9.071, 9.067], [0.717, 1.18, 5.628], [4.696, 3.852, 10.876], [3.995, 2.358, 6.696], [5.842, 6.102, 6.735], [2.51, 2.918, 6.304], [4.596, 0.791, 9.079], [4.462, 0.452, 10.702], [0.59, 2.769, 8.05], [10.373, 3.712, 5.753], [1.43, 9.431, 11.775], [10.183, 8.895, 5.404], [4.828, 9.022, 12.857], [7.987, 7.695, 15.994], [2.578, 7.692, 13.294], [9.691, 4.547, 22.68], [2.691, 7.465, 16.453], [6.089, 0.642, 16.571], [9.311, 9.333, 19.209], [0.942, 0.412, 22.973], [6.191, 8.32, 24.07], [2.687, 3.074, 24.072], [6.191, 9.794, 22.681], [8.013, 3.152, 20.632], [9.764, 7.472, 20.447], [6.19, 1.822, 22.487], [0.888, 0.788, 20.79], [7.891, 5.948, 20.905], [4.439, 1.777, 24.445], [0.941, 1.782, 24.445], [4.529, 0.661, 20.836], [6.211, 2.14, 20.361], [9.691, 3.076, 24.072], [2.692, 9.797, 22.686], [7.885, 4.777, 19.257], [6.188, 3.072, 24.072], [9.81, 3.914, 19.054], [0.941, 7.03, 24.446], [9.694, 8.324, 24.074], [0.756, 10.092, 18.969], [2.691, 1.824, 22.487], [2.867, 5.832, 18.911], [4.441, 0.41, 22.972], [4.438, 5.658, 22.966], [2.819, 2.029, 20.35], [6.194, 7.07, 22.483], [0.943, 8.628, 20.668], [7.937, 1.777, 24.443], [4.581, 4.655, 18.992], [5.703, 1.043, 18.665], [9.938, 2.359, 20.459], [7.942, 7.027, 24.439], [0.94, 5.663, 22.969], [6.112, 7.312, 20.4], [0.937, 4.224, 24.499], [4.816, 4.601, 16.774], [6.504, 9.157, 19.232], [4.51, 5.983, 20.83], [4.439, 4.218, 24.493], [9.261, 6.488, 16.777], [1.226, 3.322, 20.556], [9.697, 1.826, 22.489], [2.692, 8.322, 24.072], [10.368, 5.716, 11.715], [9.838, 5.394, 15.16], [6.205, 6.084, 18.869], [4.636, 9.826, 17.197], [7.939, 4.22, 24.495], [4.497, 3.244, 20.606], [9.693, 9.797, 22.685], [4.238, 8.407, 20.01], [10.073, 1.446, 18.669], [6.19, 4.544, 22.68], [2.486, 7.277, 20.272], [2.94, 3.274, 18.668], [4.442, 7.025, 24.439], [2.69, 7.074, 22.485], [9.702, 7.076, 22.486], [0.828, 5.997, 20.623], [7.94, 5.659, 22.968], [9.068, 6.595, 18.764], [2.688, 4.546, 22.684], [7.941, 0.408, 22.972], [4.443, 9.467, 24.497], [7.939, 9.469, 24.498], [0.943, 9.472, 24.502], [1.33, 4.501, 18.79], [0.764, -0.094, 16.993], [1.522, 8.069, 18.435], [7.947, 8.424, 21.037], [2.615, 5.487, 15.138], [6.802, 9.945, 15.239], [0.291, 7.969, 16.345], [8.994, 7.146, 12.174], [8.587, 2.628, 12.484], [1.004, 4.533, 15.352], [7.784, 1.574, 17.249], [5.106, 2.02, 15.602], [3.242, 6.703, 15.498], [2.734, 0.366, 19.03], [4.411, 7.069, 14.838], [0.868, 5.977, 17.265], [7.831, 0.569, 20.688], [4.494, 10.056, 18.997], [9.246, 2.696, 17.208], [8.887, 3.903, 13.823], [1.45, 7.375, 17.152], [5.299, 3.818, 15.184], [8.315, 5.432, 13.06], [4.363, 3.99, 13.53], [6.306, 3.548, 18.88], [0.833, 3.46, 16.926], [9.338, 9.809, 15.2]]}, "run_times": ["melt and quench of 2 cells with the learned potential PET-MAD, 64 runs (170 atoms): 2,084 to 5,626 s each on 4 vCPUs (AMD EPYC, Intel Xeon).", "r²SCAN relaxation, 126 runs (170 atoms): 123 to 1,141 s each on 16 vCPUs (AMD EPYC, Intel Xeon).", "HSE06 single point, 4 runs (170 atoms): 560 to 1,243 s each on 16 vCPUs (Intel Xeon)."]}